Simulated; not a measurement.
{"formula": "Ba2Mg9Al3", "space_group": "C2/c", "property": "Bader charges", "method": {"name": "r²SCAN, with Bader's analysis of the density", "program": "our DFT code", "known_error": "In our tests on over 100 crystals, our DFT code's and VASP's mean charges of an element differed by 0.01 e in the median, and by about 0.3 e at most, in perchlorates, where our DFT code's match a calculation with all the electrons."}, "notes": ["Sites are numbered by element in the order of the structure's list, and are given only where an element's atoms differ by 0.05 e or more.", "A Bader charge is not an oxidation state: in a salt it's usually smaller, and in an alloy it also counts how the atoms share the space.", "Our own script averages the atoms' charges, and gives any maximum of the density on a bond between two like atoms of a non-metal or metalloid to those atoms.", "Electrons between the atoms, as in an electride, count as an atom's unless the density has a maximum there."], "values": {"mean_charges_e": {"Ba": 0.96, "Mg": 0.95, "Al": -3.24}, "charges_of_unlike_sites_e": {"Mg1": 1.09, "Mg2": 0.75, "Mg3": 1.12, "Mg4": 0.98, "Mg5": 0.87}, "mean_basin_volumes_Å3": {"Ba": 30.2, "Mg": 13.5, "Al": 54.4}, "electrons_outside_the_atoms_per_formula_unit": 0.72}, "structure": {"cell": {"a": 15.304, "b": 8.751, "c": 11.674, "beta": 115.51}, "sites": [["Ba", "8f", 0.1686, 0.0854, 0.2456], ["Mg", "4e", 0, 0.377, 0.25], ["Mg", "8f", 0.0561, 0.0937, 0.9143], ["Mg", "8f", 0.0932, 0.4185, 0.0368], ["Mg", "8f", 0.0986, 0.326, 0.7424], ["Mg", "8f", 0.2193, 0.4205, 0.4257], ["Al", "4c", 0.25, 0.25, 0], ["Al", "8f", 0.0887, 0.2316, 0.4988]], "relaxed_in": "r²SCAN", "starting_structure": "a calculated one from the Alexandria database"}, "ground_state": {"method": "r²SCAN", "program": "our DFT code", "energy_above_hull_meV_per_atom": 20, "magnetic_order": "none"}, "notes_on_the_results": {"notes": ["The density has maxima away from the nuclei, whose 0.72 electrons per formula unit belong to no atom.", "The basins leave out 2% of the cell, where the density is under 0.001 electrons per bohr³ or belongs to no atom."]}, "run_times": {"this_property": ["Our DFT code, r²SCAN single point with Bader charges (28 atoms, 144 k-points): 34 s on 16 vCPUs (AMD EPYC)."]}}